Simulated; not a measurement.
{"formula": "SrCaNF", "space_group": "R3m", "property": "doping limits", "method": {"name": "r²SCAN supercells of the charged native defects, at one k-point, corrected for their size, and set against HSE06's band edges", "program": "VASP 6.6.1, with our DFT code for the band edges and the permittivity, and pydefect 0.10.1 for the correction", "known_error": "Where two crystals' limits differed by 0.75 eV or more, the one with the lower value had reached the higher measured carrier density in 26 of 26 p-type pairs, mostly against three oxides, and 36 of 47 n-type ones, and in wide gaps the limits can be too hopeful by 0.7 eV or more."}, "notes": ["The limits are from vacancies of Sr, Ca, N and F; interstitial Sr, Ca, N and F; the antisites F on N, F on Sr, F on Ca, N on Sr, N on Ca, Sr on F, Sr on N, Ca on F, Ca on N and N on F. Net charges are in brackets, with any spin. With its electrons paired, each is taken at its usual charges, or, if it has none, at growing charges of both signs, up to one that is too great for it, and beyond 4 only as far as its ions' full charges lead. Unpaired electrons are tried where one of those states has a level for them. A listed state needn't be the defect's stable one anywhere in the gap, and at a high charge may include carriers that the host traps beside it. The supercell has 48 atoms, and its images lie 9.6 Å apart. There, at one mean-value k-point, away from Γ, VASP relaxed 169 defect structures with PBEsol, and then, with r²SCAN, each defect's best at each charge that it held. A relaxation stops, often at its first step in the second functional, once it is predicted to gain under 4 meV more in the first or 8 meV in the second, and that gain is counted. One that runs out of steps may have up to 50 meV left. The size correction (after Kumagai and Oba) uses a static permittivity of 12 to 22 by axis.", "A limit is the Fermi level at which the first of these native defects costs nothing, and says nothing of whether a dopant dissolves or is shallow. The growth may be as rich in F as the element is at 0 K, and isn't limited by the hot gas.", "The remaining notes are on the crystal's structure and ground state.", "The gap in r²SCAN is typically 20 to 30% too narrow, by our tests."], "caution": "Some of these results are doubtful; see the notes after them.", "values": {"host_band_gap_eV": 2.85, "p_type_limit_above_valence_band_eV": 0.99, "n_type_limit_below_conduction_band_eV": 0.81, "growth_for_these_limits": "the best for each doping"}, "structure": {"cell": {"a": 3.644, "c": 17.791}, "sites": [["Sr", "3a", 0, 0, 0], ["Ca", "3a", 0, 0, 0.4805], ["N", "3a", 0, 0, 0.7462], ["F", "3a", 0, 0, 0.2378]], "relaxed_in": "r²SCAN", "starting_structure": "a calculated one from the Open Quantum Materials Database"}, "ground_state": {"method": "r²SCAN", "program": "our DFT code", "energy_above_hull_meV_per_atom": 21, "magnetic_order": "none"}, "notes_on_the_results": {"notes": ["Aligned by the mean electrostatic potential, HSE06's valence-band top lies 0.52 eV below r²SCAN's, and its conduction-band bottom 0.12 eV above r²SCAN's, whose gap is 2.21 eV with the supercell's settings. The chemical potentials are bounded by the crystal's competing phases, calculated in our DFT code with r²SCAN at 0 K, and by N₂ at 1000 K and 1 bar, with free energies from CODATA and the NIST-JANAF tables. Any lower form of its own formula is ignored. These energies put the crystal 21 meV per atom above its competing phases of other formulas, which is within the functional's error, so it is taken as level with them, which narrows the chemical potentials' range or fixes them.", "p-type limit: 0.99 eV, counted from the valence-band top into the gap. With the Fermi level there, F on N (2+) and the F vacancy (+) cost nothing. This is with chemical potentials, counted from the elements at 0 K, of −0.53 eV for Sr, −0.92 eV for Ca, −1.03 eV for N and −6.19 eV for F, in equilibrium with N₂ gas at 1000 K and 1 bar, solid Ca₂NF from the Materials Project and solid Sr₂NF (structure by analogy).", "In that growth, with the Fermi level at the valence-band top, the formation energies, in the order in which the donors would pin it, are −1.98 eV for F on N (2+), −0.99 eV for the F vacancy (+), −1.52 eV for the N vacancy (2+, spin 1/2), −1.30 eV for the F vacancy (2+, spin 1/2), −1.86 eV for the N vacancy (3+), −0.38 eV for interstitial N (2+, spin 1/2), −0.56 eV for interstitial N (3+), −0.53 eV for Ca on F (3+), −0.34 eV for Sr on N (5+), −0.25 eV for Sr on N (4+, spin 1/2), −0.25 eV for Ca on N (4+, spin 1/2), −0.07 eV for Sr on F (3+), 0.02 eV for Ca on N (5+), 0.01 eV for the N vacancy (+), 0.37 eV for N on Sr (3+), 0.28 eV for Ca on F (2+, spin 1/2), 0.16 eV for interstitial N (+, spin 1), 0.77 eV for Ca on N (3+), 0.54 eV for interstitial Ca (2+), 0.82 eV for Sr on N (3+), 1.32 eV for N on Ca (3+), 1.13 eV for Sr on F (2+, spin 1/2), 1.63 eV for interstitial Sr (2+), 1.77 eV for N on Sr (2+, spin 1/2), 2.65 eV for Ca on N (2+, spin 1/2), 2.97 eV for N on Ca (2+, spin 1/2), 2.98 eV for Sr on N (2+, spin 1/2), 2.05 eV for Ca on F (+), 2.52 eV for N on Sr (+), 2.89 eV for N on Ca (+), 3.09 eV for Sr on F (+) and 4.96 eV for Ca on N (+, spin 1). Where a defect costs more at a greater charge, by these energies it never takes that charge with the Fermi level in the gap. For Sr on N (+) there is only a rough estimate from PBEsol, by which it would pin the Fermi level later. F on N (2+) has 3 Ca at 2.61 Å and 3 Sr at 2.62 Å, where N had 3 Ca at 2.42 Å and 3 Sr at 2.54 Å.", "n-type limit: 0.81 eV, counted from the conduction-band bottom into the gap. With the Fermi level there, N on F (2−) costs nothing. This is with chemical potentials, counted from the elements at 0 K, of −0.24 eV for Sr, −0.63 eV for Ca, −1.56 eV for N and −6.24 eV for F, in equilibrium with solid Ca₂NF from the Materials Project, solid Sr₂NF (structure by analogy), solid SrF₂ from the Materials Project and solid Sr₂N from the Materials Project. The limit depends on how stable solid Sr₂NF really is, for which only a predicted structure was used.", "In that growth, with the Fermi level at the conduction-band bottom, the formation energies, in the order in which the acceptors would pin it, are −1.62 eV for N on F (2−), −0.32 eV for the F vacancy (−), −0.61 eV for interstitial N (3−), −0.05 eV for N on F (−, spin 1/2), −0.02 eV for interstitial F (−), 0.14 eV for the Sr vacancy (2−), 0.56 eV for interstitial N (2−, spin 1/2), 0.89 eV for F on Sr (3−), 0.61 eV for the Ca vacancy (2−), 1.36 eV for F on Ca (3−), 1.98 eV for N on Sr (3−), 2.62 eV for N on Ca (3−), 2.31 eV for N on Sr (2−, spin 1/2), 1.23 eV for interstitial N (−), 2.71 eV for N on Ca (2−, spin 1/2), 5.59 eV for Ca on F (4−, spin 1/2), 2.90 eV for F on Ca (2−, spin 1/2), 3.05 eV for F on Sr (2−, spin 1/2), 5.30 eV for Ca on F (3−, spin 1), 8.00 eV for Sr on F (4−, spin 1/2), 2.23 eV for the Ca vacancy (−, spin 1/2), 4.65 eV for Ca on F (2−, spin 1/2), 6.98 eV for Sr on F (3−, spin 1), 5.30 eV for Sr on F (2−, spin 1/2), 2.79 eV for N on Sr (−, spin 1), 3.05 eV for the N vacancy (−), 3.40 eV for N on Ca (−, spin 1), 11.08 eV for Sr on N (3−), 4.54 eV for Ca on F (−, spin 1), 4.63 eV for F on Sr (−, spin 1), 5.28 eV for Sr on F (−, spin 1) and 5.47 eV for F on Ca (−, spin 1). Where a defect costs more at a greater charge, by these energies it never takes that charge with the Fermi level in the gap. For a lower form of F on Ca (3−), Sr on N (−), a lower form of Sr on N (3−), Sr on N (2−) and Sr on N (4−) there is only a rough estimate from PBEsol, by which each would pin the Fermi level later. N on F (2−) has 3 Ca at 2.48 Å and 3 Sr at 2.61 Å, where F had 3 Ca at 2.65 Å and 3 Sr at 2.70 Å.", "HSE06 often falls short in a gap this wide. DD-RSH-CAM, a hybrid whose exact exchange follows the crystal's screening in r²SCAN, puts the band edges 3.7 eV apart, by our DFT code and without spin–orbit coupling. With its edges in place of HSE06's, the same defects would give a p-type limit of 1.58 eV and an n-type limit of 1.09 eV. In our tests on four oxides and nitrides, published n-type limits lay within about 0.2 eV of DD-RSH-CAM's, and three p-type ones between the two hybrids'.", "Interstitial F (+), F on Sr (+), F on Ca (+), N on Ca (4+) and Ca on F (4+) are left out, since each doesn't hold that charge here, and takes electrons from the valence band or from distant atoms. The N vacancy (3−), the N vacancy (2−), N on Sr (5−), N on Ca (5−), N on Ca (4−) and Ca on N (−) are left out, since each doesn't hold that charge here, and gives electrons to the conduction band or to distant atoms. Whether a defect holds a charge was tested only in PBEsol or r²SCAN, so a state that is left out might be held with the Fermi level between r²SCAN's band edge and HSE06's. One of the runs for Sr on F (4−, spin 1/2) gave no usable energy, so a cheaper form may have been missed. A hole or an electron in a wide orbital that is made of a band's own states is taken to move with that band's edge from r²SCAN to HSE06. The formation energies above include that change, which is 0.23 eV for the N vacancy (−), 0.52 eV for F on Sr (2−, spin 1/2), 0.12 eV for Sr on F (4−, spin 1/2), 0.23 eV for Sr on N (3−) and 0.12 eV for Ca on F (3−, spin 1)."]}, "run_times": {"this_property": ["Our DFT code, r²SCAN single point (4 atoms, 196 k-points): 6 s on 4 vCPUs (Intel Xeon).", "Our DFT code, HSE06 single point with band energies (4 atoms, 196 k-points, bands at 2 k-points): 16 s on 16 vCPUs (AMD EPYC).", "Our DFT code, r²SCAN single point with band energies (4 atoms, 256 k-points, bands at 4 k-points): 6 s on 4 vCPUs (Intel Xeon).", "Our DFT code, r²SCAN DFPT Γ-point phonons, permittivity and Born charges with their ground state (4 atoms, 242 k-points, further k-points of its own for the field's response): 27 s on 4 vCPUs (Intel Xeon).", "pydefect, finite-size charge corrections, 253 runs: 1 to 4 s each on 4 vCPUs, summing to 6.4 min.", "Our DFT code, r²SCAN DFPT permittivity and Born charges with their ground state (4 atoms, 242 k-points, further k-points of its own for the field's response): 25 s on 4 vCPUs (Intel Xeon).", "Our DFT code, RPA@r²SCAN dielectric matrix at one q-point with its ground state (4 atoms, 16 k-points, 612 empty bands, 150 eV screening cutoff): 19 s on 4 vCPUs (Intel Xeon).", "Our DFT code, DD-RSH-CAM single point (4 atoms, 196 k-points): 19 s on 16 vCPUs (Intel Xeon).", "Our DFT code, DD-RSH-CAM's screened stand-in single point with band energies (4 atoms, 196 k-points, bands at 2 k-points): 31 s on 16 vCPUs (Intel Xeon).", "Its runs, timed or not, include those on the perfect crystal, and any on an element, but not those behind its hull of competing phases."]}}